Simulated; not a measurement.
{"formula": "WSe2", "space_group": "P6_3mc", "property": "effective masses", "method": {"name": "r²SCAN+rVV10 without spin–orbit coupling or phonons, as the bare bands' conductivity masses, averaged over each edge's carriers at 300 K", "program": "The DFT code and BoltzTraP2 26.3.1", "known_error": "In our tests against HSE06 with spin–orbit coupling, r²SCAN's mean masses were 8% off for the electrons of 12 semiconductors and 13% off for the holes of nine, which were mostly too light."}, "notes": ["A carrier's mass is the harmonic mean over directions.", "The distance to the next band is the least at one k-point, among the states within 0.1 eV of the edge.", "Spin–orbit coupling on its heavy atoms can change the masses markedly.", "Coordinates of k are in the reciprocal axes of the conventional cell.", "The remaining notes are on the crystal's structure and ground state.", "The gap in r²SCAN+rVV10 is typically 20 to 30% too narrow, by our tests."], "structure": {"cell": {"a": 3.303, "c": 26.5}, "sites": [["W", "2b", "1/3", "2/3", 0], ["W", "2b", "1/3", "2/3", 0.2517], ["Se", "2a", 0, 0, 0.0628], ["Se", "2a", 0, 0, 0.4372], ["Se", "2b", "1/3", "2/3", 0.6889], ["Se", "2b", "1/3", "2/3", 0.8145]], "relaxed_in": "r²SCAN+rVV10", "starting_structure": "a calculated one from the Open Quantum Materials Database"}, "values": {"electron_mass_mₑ": 0.56, "electron_masses_by_direction_mₑ": {"in the ab plane": 0.63, "along c": 0.47}, "electron_density_of_states_mass_mₑ": 1.9, "effective_density_of_conduction_states_at_300_K_per_cm3": 6.3e+19, "conduction_bottom_at": "near k = (0.18, 0.18, 0)", "distance_to_the_next_conduction_band_eV": 0.04, "hole_mass_mₑ": 0.84, "hole_masses_by_direction_mₑ": {"in the ab plane": 0.84, "along c": 0.85}, "hole_density_of_states_mass_mₑ": 0.85, "effective_density_of_valence_states_at_300_K_per_cm3": 2e+19, "valence_top_at": "Γ", "distance_to_the_next_valence_band_eV": 0.0}, "measured": ["Measured on WSe2 (monolayer, P63/mmc): hole mass 0.45 m_e (monolayer, temperature dependence of Shubnikov-de Haas oscillation amplitude).", "Measured on WSe2 (1H monolayer, P63/mmc): hole mass 0.4 m_e (monolayer, doped, scanning SET compressibility)."], "ground_state": {"method": "r²SCAN+rVV10", "program": "dft", "energy_above_hull_meV_per_atom": 5, "magnetic_order": "none"}, "notes_on_the_results": {"notes": ["The remaining notes are on the crystal's structure and ground state.", "The crystal lies 5 meV per atom above another structure of this formula, a measured one (COD 9012193) in space group P6_3/mmc."]}, "run_times": {"this_property": ["r²SCAN+rVV10 single point with band energies, 2 runs (12 atoms, 49 k-points): 13 s (bands at 1 k-point) and 26 s (bands at 40 k-points) on 4 vCPUs (AMD EPYC).", "r²SCAN+rVV10 single point with band energies, 5 runs (12 atoms, 49 k-points): from 23 s (bands at 130 k-points) to 44 s (bands at 320 k-points) on 16 vCPUs (AMD EPYC), summing to 2.5 min.", "BoltzTraP2, band interpolation and Boltzmann transport (12 atoms, 8 bands, 630 irreducible k-points): 37 s on 4 vCPUs (Intel Xeon).", "Together these used 45 vCPU-minutes."]}}